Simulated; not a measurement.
{"formula": "Cu6AlSn", "space_group": "Pmm2", "property": "relaxed structure and formation energy", "method": {"name": "r²SCAN", "program": "dft", "known_error": "On alloys and other crystals with few anions or none in our tests, it missed measured formation enthalpies by 0.05 eV per atom and volumes by 1.5% on average. Its competing phases and elements may have used any of our builds. Put on one zero, their energies agreed within 0.13 meV per atom in nine of ten, but about one magnetic run in fifty ended in another state."}, "notes": ["A learned potential took the relaxation's first steps, and DFT finished it. No distortion of lower symmetry was looked for, except any that an order of spins or orbitals brings, so the crystal may be unstable against one.", "The values with spin–orbit coupling rest on a further run, with no atom moved. All the others leave it out.", "The hull is built from a list of measured and predicted phases of these elements, in the same method. Most of those were relaxed by a learned potential and then loosely by DFT, which in a few left the potential's cell as it was.", "In our tests the cohesive energies of 22 transition metals missed by 0.4 eV per atom on average, and a compound carries its elements' errors in proportion.", "The states at the Fermi level are averaged over about 0.1 eV.", "A label such as Cu1 counts that element's sites, in the structure's order.", "The formation energy is relative to fcc Cu, fcc Al and grey Sn.", "Our list of phases has no other structure of this formula, so none was compared.", "r²SCAN puts grey tin, the reference for Sn, about 0.1 eV per atom too far below white tin, the metal (against the real difference in Mehl et al., arXiv:2010.07168). So a metal's formation energy can be about 0.1 eV too high for each Sn atom, as our fit to measured intermetallics also finds, with a wide scatter. That changes its energy above the hull only where elemental Sn is a competing phase."], "values": {"formation_energy_eV_per_atom": -0.068, "energy_above_hull_meV_per_atom": 35, "cohesive_energy_eV_per_atom": 3.85, "band_gap_eV": 0.0, "states_at_fermi_level_per_eV_per_atom": 0.28, "unenhanced_sommerfeld_coefficient_mJ_per_K2_per_mol_of_atoms": 0.67, "density_g_per_cm3": 8.38, "volume_Å3_per_atom": 13.05, "magnetic_order": "none", "formation_energy_with_spin_orbit_eV_per_atom": -0.067, "band_gap_with_spin_orbit_eV": 0.0, "states_at_fermi_level_with_spin_orbit_per_eV_per_atom": 0.29, "dimensions_of_bonding": 3, "is_polar": true, "nearest_neighbours_Å": {"Cu–Cu": 2.53, "Cu–Al": 2.58, "Cu–Sn": 2.67}, "neighbours": {"Cu1": "8 Cu (2 at 2.56, 4 at 2.63 and 2 at 2.84 Å), 2 Al at 2.69 Å and 2 Sn at 2.69 Å [anticuboctahedron]", "Cu2": "8 Cu (4 at 2.59, 2 at 2.61 and 2 at 2.62 Å), 2 Al at 2.61 Å and 2 Sn at 2.69 Å [anticuboctahedron]", "Cu3": "8 Cu at 2.53 to 2.85 Å, 2 Al at 2.59 and 2.65 Å and 2 Sn at 2.67 Å [anticuboctahedron]", "Cu4": "8 Cu at 2.53 to 2.84 Å, 2 Al at 2.58 Å and 2 Sn at 2.69 and 2.70 Å [anticuboctahedron]", "Al": "12 Cu at 2.58 to 2.69 Å [anticuboctahedron]", "Sn": "12 Cu (4 at 2.67, 6 at 2.69 and 2 at 2.70 Å) [anticuboctahedron]"}, "shortest_distances_of_other_pairs_Å": {"Al–Sn": 3.75}, "lowest_mixture_of_other_formulas": [{"formula": "Cu5Al", "space_group": "P-62m", "share_of_atoms": 0.75, "formation_energy_eV_per_atom": -0.137, "structure_is_from": "Alexandria"}, {"formula": "Cu", "share_of_atoms": 0.125}, {"formula": "Sn", "share_of_atoms": 0.125}], "energy_above_that_mixture_meV_per_atom": 35}, "structure": {"cell": {"a": 4.238, "b": 5.376, "c": 4.583}, "sites": [["Cu", "1a", 0, 0, 0], ["Cu", "1d", 0.5, 0.5, 0.3604], ["Cu", "2g", 0, 0.2646, 0.5353], ["Cu", "2h", 0.5, 0.2644, 0.8613], ["Al", "1b", 0, 0.5, 1.0284], ["Sn", "1c", 0.5, 0, 0.3632]], "relaxed_in": "r²SCAN", "before_relaxation": {"source": "a guess, made by putting other elements into a known structure and scaling its cell", "space_group": "Pmm2", "cell": {"a": 4.268, "b": 5.306, "c": 4.616}, "sites": [["Cu", "1a", 0, 0, 0], ["Cu", "1d", 0.5, 0.5, 0.3343], ["Cu", "2g", 0, 0.2508, 0.5036], ["Cu", "2h", 0.5, 0.2526, 0.8334], ["Al", "1b", 0, 0.5, 0.9963], ["Sn", "1c", 0.5, 0, 0.3344]]}}, "notes_on_the_results": {"notes": ["No lower state came from starting with parallel spins."]}, "run_times": {"relaxation_and_ground_state": ["The learned potential PET-MAD, first guess at the structure, which DFT may not use (8 atoms): 16 s on 4 vCPUs (AMD EPYC).", "r²SCAN single point, 5 runs (8 atoms): from 12 s (300 k-points, light settings) to 30 s (864 k-points) on 4 vCPUs (AMD EPYC), summing to 96 s.", "r²SCAN relaxation, 2 runs (8 atoms): 12 s (360 k-points, 7 steps) and 16 s (864 k-points, 5 steps) on 16 vCPUs (AMD EPYC).", "r²SCAN single point with band energies (8 atoms, 420 k-points, bands at 360 k-points): 13 s on 16 vCPUs (AMD EPYC).", "r²SCAN single point with density of states (8 atoms, 216 k-points, 1,728-point k-mesh for the density of states): 14 s on 16 vCPUs (AMD EPYC).", "r²SCAN+SOC single point with density of states (8 atoms, 216 k-points, 1,728-point k-mesh for the density of states): 35 s on 16 vCPUs (AMD EPYC).", "Together these used 31 vCPU-minutes."]}}